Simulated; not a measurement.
{"title": "The residual resistivity of Al3Sc (L12) with Cu on sites of Al, 5.8 for each 100 of all its sites, which is 8% of its Al sites", "composition, at.%": {"Sc": 25.0, "Al": 69.2, "Cu": 5.8}, "the perfect crystal": "Al3Sc (L12), Pm-3m (221)", "series": ["The residual resistivity of Al3Sc (L12) with Cu on sites of Al", "The residual resistivity of Al3Sc (L12) with defects, about 6 for each 100 of all the crystal's sites", "The residual resistivity of aluminides with Cu on sites of Al, about 6 for each 100 of all the crystal's sites"], "method": "The Kubo–Greenwood formula, summed by our own script on the levels and velocities of plane-wave PAW DFT in VASP 6.6.1, in r²SCAN, PBEsol and LDA, all on structures that PBEsol relaxed at 400 eV on 2×2×2 k-points. Each method has one self-consistent run on each cell, on 8 other inequivalent k-points, at 400 eV, with a Gaussian smearing of 0.1 eV and the PBE PAW datasets Al, Sc_sv and Cu. The runs have no spin, and no moments were tried. A periodic cell conducts perfectly by itself, so each one's conductivity, as a mean over directions, was summed with an added scattering rate η of 0.1 to 0.5 eV (a Lorentzian's half width), and fitted to 1/(ρ + aη) + cη. The result is the cells' mean ρ, and the extrapolation is our own. The atoms are at rest, so it leaves out phonons, as well as grain boundaries, surfaces, spin–orbit coupling and localisation beyond the cell.", "structures found by": "Three supercells of different shapes each had 52 Sc and 156 Al sites. In each, 12 random Al atoms were replaced by Cu. Each cell was shaken and relaxed on the learned potential PET-MAD, and PBEsol then relaxed its atoms and its cell. The disorder is frozen in, and wasn't annealed. We didn't calculate whether the crystal would hold so much, or would hold it in this form, so a real film may instead have other defects, clusters or a second phase.", "our tests": "We compared about 680 of our results with about 3 defects for each 100 sites, in PBEsol, with the dilute limit by another method and program, which they needn't match exactly. In hosts with ample carriers, about 530 defects with no spin gave a median of 0.99 times that limit, with four fifths between 0.78 and 1.22 times, and all between 0.3 and 2.5. Another 70 weak scatterers, whose limit is under 5 µΩ·cm, gave 0.8 to 2.3 times, and 34 that were run with spin 0.2 to 1.9. In semimetals and other hosts with few carriers, 46 gave 0.1 to 3.3 times. That leaves out the cases that we call unresolved and ten whose guests lay in another place, and no larger amount was compared. The functionals share these errors, so their spread is no bound on them.", "lab check": "This method narrowly passed its lab check on crystals. r²SCAN (or PBEsol, for three with moments) was off by a factor of 1.32 on average, where our limit for passing is 1.35, against the measured residual resistivities of 21 crystals with 2 to 26% of vacancies or solutes. It gave 0.6 to 1.3 times the measured value, but 3.5 times for one nitride whose perfect crystal is unstable. It put in the right order all ten pairs that differ only in amount, and whose measured values differ by over 20%. None had interstitials or exchanged atoms, and none was of NiAl, TiN, Ru, Mo, Rh or Ir.", "results": {"r²SCAN": {"the residual resistivity, in µΩ·cm": 23.6, "the same from each cell alone, µΩ·cm": [19.6, 25.4, 25.6], "the same from η of 0.2 to 0.6 eV, µΩ·cm": 26.8, "the same for the perfect crystal, which should give zero, µΩ·cm": 0.2, "states at the Fermi level, per eV and atom": 0.31, "the perfect crystal's states there": 0.29}, "PBEsol": {"the residual resistivity, in µΩ·cm": 23.4, "the same from each cell alone, µΩ·cm": [19.3, 25.5, 25.4], "the same from η of 0.2 to 0.6 eV, µΩ·cm": 26.8, "the same for the perfect crystal, which should give zero, µΩ·cm": 0.3, "states at the Fermi level, per eV and atom": 0.33, "the perfect crystal's states there": 0.31}, "LDA": {"the residual resistivity, in µΩ·cm": 23.2, "the same from each cell alone, µΩ·cm": [19.1, 25.3, 25.2], "the same from η of 0.2 to 0.6 eV, µΩ·cm": 26.6, "the same for the perfect crystal, which should give zero, µΩ·cm": 0.3, "states at the Fermi level, per eV and atom": 0.33, "the perfect crystal's states there": 0.31}}, "the methods' range, as % of their mean": 2, "the resistivity over the number of defects for each 100 of all the sites, µΩ·cm": {"r²SCAN": 4.1, "PBEsol": 4.1, "LDA": 4.0}, "each element's rough share of the states at the Fermi level within the atoms' spheres, in r²SCAN, %": {"Sc": 68, "Al": 24, "Cu": 8}, "the relaxed cells, in PBEsol": {"density, g/cm³": 3.35, "the perfect crystal's density, g/cm³": 3.09, "swelling over the perfect crystal with as many sites, % by volume (unsure by 0.5 points or more)": -1.6, "the largest principal strain of any cell against the perfect crystal, at equal volumes, % (unsure by up to 2 points)": 0.2, "rms move of the atoms from their sites, Å": 0.06, "shortest and typical distance from an atom of the first element to the nearest of the second, Å": {"Cu–Cu": [2.87, 3.28], "Cu–Sc": [2.83, 2.88], "Cu–Al": [2.65, 2.74], "Sc–Sc": [3.98, 4.03], "Sc–Al": [2.79, 2.84], "Al–Al": [2.74, 2.83]}}, "the first cell": {"vectors, Å": [[0.0, 8.103, -12.164], [-0.004, 12.149, 8.105], [16.255, -0.003, -0.003]], "atoms, Å": [["Al", 16.25, 10.13, -10.14], ["Al", 2.03, 8.13, -10.15], ["Al", 2.04, 2.08, -0.04], ["Al", 0.03, 6.02, -2.03], ["Al", 2.03, 6.01, -4.0], ["Al", 16.24, 6.09, 2.03], ["Al", 2.03, 4.06, 2.03], ["Al", 2.04, 6.03, -0.06], ["Al", 16.25, 10.12, -6.08], ["Al", 2.03, 8.08, -6.09], ["Al", 2.04, 10.13, -8.11], ["Al", 0.0, 10.13, -2.03], ["Al", 2.03, 8.1, -2.04], ["Al", 2.04, 10.12, -4.07], ["Al", 16.23, 10.13, 2.07], ["Al", 2.03, 8.09, 2.02], ["Al", 2.03, 10.12, 0.02], ["Al", 16.1, 10.07, 6.01], ["Al", 2.0, 16.2, -6.06], ["Al", 2.02, 10.13, 4.06], ["Al", 16.11, 14.23, -6.02], ["Al", 2.02, 12.18, -6.07], ["Al", 2.01, 14.19, -8.1], ["Al", 16.22, 14.2, -2.07], ["Al", 2.08, 12.17, -2.03], ["Al", 2.09, 14.24, -3.88], ["Al", 16.25, 14.17, 2.01], ["Al", 2.03, 12.17, 2.02], ["Al", 2.08, 14.24, -0.18], ["Al", 0.05, 2.08, -2.03], ["Al", 2.03, 12.13, 6.09], ["Al", 2.04, 14.23, 4.1], ["Al", 0.03, 18.18, -2.03], ["Al", 2.02, 18.19, -4.03], ["Al", 0.01, 6.06, -6.09], ["Al", 2.02, 16.18, 2.0], ["Al", 2.02, 6.02, -8.17], ["Al", 4.12, 10.13, -10.1], ["Al", 6.09, 8.15, -10.1], ["Al", 6.16, 2.09, -0.18], ["Al", 4.07, 5.97, -2.02], ["Al", 6.09, 6.03, -4.01], ["Al", 4.12, 6.12, 2.03], ["Al", 6.1, 3.99, 2.07], ["Al", 6.09, 6.07, 0.0], ["Al", 4.11, 10.12, -6.14], ["Al", 6.09, 8.14, -6.14], ["Al", 4.07, 10.12, -2.03], ["Al", 6.09, 8.09, -2.02], ["Al", 6.09, 10.12, -4.05], ["Al", 4.1, 10.07, 2.04], ["Al", 6.09, 10.07, 0.05], ["Al", 4.07, 10.14, 6.08], ["Al", 6.09, 16.2, -6.09], ["Al", 6.09, 10.08, 4.01], ["Al", 4.06, 14.18, -6.07], ["Al", 6.09, 12.11, -6.14], ["Al", 6.09, 6.12, 4.01], ["Al", 6.04, 12.18, -2.03], ["Al", 6.04, 14.17, -4.02], ["Al", 4.06, 14.18, 2.02], ["Al", 6.09, 12.18, 2.04], ["Al", 6.05, 14.17, -0.05], ["Al", 4.04, 2.13, -2.02], ["Al", 6.14, 12.17, 6.07], ["Al", 6.16, 14.24, 4.23], ["Al", 4.01, 18.18, -2.04], ["Al", 6.04, 16.15, -2.03], ["Al", 6.09, 18.23, -4.04], ["Al", 4.06, 6.07, -6.08], ["Al", 6.1, 16.18, 2.03], ["Al", 6.09, 6.08, -8.13], ["Al", 8.07, 10.13, -10.1], ["Al", 10.16, 8.1, -10.14], ["Al", 10.1, 2.02, -0.04], ["Al", 8.08, 6.02, -2.03], ["Al", 10.1, 4.0, -2.03], ["Al", 10.2, 6.07, -4.1], ["Al", 8.07, 6.14, 2.03], ["Al", 10.15, 4.06, 2.03], ["Al", 10.15, 6.07, 0.0], ["Al", 8.08, 10.12, -6.14], ["Al", 10.2, 8.05, -6.09], ["Al", 10.15, 10.13, -8.11], ["Al", 8.11, 10.12, -2.03], ["Al", 10.15, 8.09, -2.04], ["Al", 10.14, 10.12, -4.08], ["Al", 8.07, 10.06, 2.02], ["Al", 10.2, 8.14, 2.02], ["Al", 10.2, 10.12, 0.04], ["Al", 8.13, 10.13, 6.07], ["Al", 10.19, 16.2, -6.08], ["Al", 10.21, 10.12, 4.02], ["Al", 8.11, 14.18, -6.08], ["Al", 10.16, 12.16, -6.09], ["Al", 10.18, 14.19, -8.1], ["Al", 8.14, 14.17, -2.03], ["Al", 10.15, 12.15, -2.03], ["Al", 10.17, 14.18, -4.07], ["Al", 8.13, 14.17, 2.03], ["Al", 10.2, 12.09, 2.02], ["Al", 10.16, 14.16, -0.01], ["Al", 10.11, 12.18, 6.08], ["Al", 10.1, 14.17, 4.1], ["Al", 8.13, 18.21, -2.02], ["Al", 10.16, 16.19, -2.03], ["Al", 10.17, 18.23, -4.08], ["Al", 8.11, 6.07, -6.09], ["Al", 10.21, 4.09, -6.08], ["Al", 10.22, 6.07, -8.06], ["Al", 12.19, 10.13, -10.15], ["Al", 14.23, 8.08, -10.15], ["Al", 14.23, 2.02, -0.01], ["Al", 12.18, 6.06, -2.04], ["Al", 14.23, 4.05, -2.03], ["Al", 14.17, 6.06, -4.11], ["Al", 12.2, 6.1, 2.03], ["Al", 14.21, 4.06, 2.04], ["Al", 14.22, 6.08, 0.01], ["Al", 12.19, 10.12, -6.09], ["Al", 14.17, 8.05, -6.09], ["Al", 14.22, 10.13, -8.1], ["Al", 12.19, 10.13, -2.02], ["Al", 14.23, 8.08, -2.03], ["Al", 14.23, 10.13, -4.06], ["Al", 14.16, 8.26, 2.08], ["Al", 14.18, 10.13, 0.0], ["Al", 12.34, 10.07, 6.01], ["Al", 12.36, 14.24, -6.02], ["Al", 14.23, 12.18, -6.03], ["Al", 14.22, 6.14, 4.07], ["Al", 12.24, 14.17, -2.09], ["Al", 14.23, 12.21, -2.08], ["Al", 12.18, 14.16, 2.03], ["Al", 14.16, 11.99, 2.08], ["Al", 14.22, 14.15, 0.03], ["Al", 12.2, 2.02, -2.02], ["Al", 14.23, 12.13, 6.03], ["Al", 14.22, 14.16, 4.04], ["Al", 12.19, 18.22, -2.03], ["Al", 14.23, 16.15, -2.08], ["Al", 14.23, 18.18, -4.08], ["Al", 14.16, 4.09, -6.09], ["Al", 14.17, 6.06, -8.08], ["Sc", 16.25, 12.13, 8.09], ["Sc", 16.23, 4.04, -4.09], ["Sc", 16.24, 4.05, 0.02], ["Sc", 16.25, 8.09, -8.12], ["Sc", 16.25, 8.08, -4.06], ["Sc", 16.25, 8.1, 0.0], ["Sc", 0.01, 8.09, 4.04], ["Sc", 16.24, 12.17, -8.1], ["Sc", 0.04, 12.15, -4.05], ["Sc", 16.25, 12.15, -0.01], ["Sc", 0.02, 12.18, 4.06], ["Sc", 16.25, 16.21, -4.06], ["Sc", 16.22, 16.19, 0.0], ["Sc", 4.08, 0.02, 0.0], ["Sc", 4.07, 4.04, -4.1], ["Sc", 4.08, 4.05, 0.05], ["Sc", 4.04, 8.07, -8.12], ["Sc", 4.07, 8.09, -4.06], ["Sc", 4.04, 8.08, -0.03], ["Sc", 4.03, 8.1, 4.08], ["Sc", 4.05, 12.19, -8.11], ["Sc", 4.06, 12.13, -4.08], ["Sc", 4.06, 12.13, 0.02], ["Sc", 4.07, 12.17, 4.06], ["Sc", 4.07, 16.22, -4.08], ["Sc", 4.08, 16.21, 0.02], ["Sc", 8.12, 8.09, -12.14], ["Sc", 8.15, 4.07, -4.08], ["Sc", 8.13, 4.07, 0.03], ["Sc", 8.15, 8.07, -8.11], ["Sc", 8.12, 8.09, -4.06], ["Sc", 8.14, 8.09, -0.02], ["Sc", 8.16, 8.11, 4.07], ["Sc", 8.14, 12.18, -8.12], ["Sc", 8.11, 12.15, -4.07], ["Sc", 8.12, 12.14, 0.01], ["Sc", 8.12, 12.12, 4.02], ["Sc", 8.12, 16.2, -4.06], ["Sc", 8.12, 16.19, 0.0], ["Sc", 12.2, 12.13, 8.09], ["Sc", 12.18, 4.01, -4.03], ["Sc", 12.18, 4.05, -0.01], ["Sc", 12.19, 8.12, -8.14], ["Sc", 12.19, 8.12, -4.04], ["Sc", 12.19, 8.08, -0.03], ["Sc", 12.18, 8.09, 4.05], ["Sc", 12.2, 12.17, -8.1], ["Sc", 12.17, 12.12, -4.06], ["Sc", 12.2, 12.17, -0.03], ["Sc", 12.16, 12.16, 4.08], ["Sc", 12.18, 16.22, -4.05], ["Sc", 12.19, 16.16, -0.04], ["Cu", 2.05, 4.05, -2.03], ["Cu", 2.03, 16.24, -2.03], ["Cu", 6.09, 4.09, -2.02], ["Cu", 6.1, 10.13, -8.1], ["Cu", 6.09, 8.11, 2.03], ["Cu", 4.1, 14.17, -2.03], ["Cu", 8.15, 2.02, -2.02], ["Cu", 12.17, 10.13, 2.02], ["Cu", 14.22, 16.21, -6.09], ["Cu", 14.22, 10.13, 4.04], ["Cu", 14.23, 14.17, -4.04], ["Cu", 12.19, 6.07, -6.09]]}, "run_times": ["relaxations with the learned potential PET-MAD, and not DFT, 4 runs (208 atoms): 43 to 50 s each on 4 vCPUs (AMD EPYC).", "PBEsol relaxation, in VASP, 4 runs (208 atoms): 578 to 1,951 s each on 32 vCPUs (AMD EPYC).", "r²SCAN single point with optical matrix elements, in VASP, 6 runs (208 atoms): 1,644 to 3,680 s each on 32 vCPUs (AMD EPYC, Intel Xeon).", "PBEsol single point with optical matrix elements, in VASP, 6 runs (208 atoms): 1,026 to 2,535 s each on 32 vCPUs (AMD EPYC, Intel Xeon).", "LDA single point with optical matrix elements, in VASP, 6 runs (208 atoms): 1,323 to 2,067 s each on 32 vCPUs (AMD EPYC, Intel Xeon)."]}